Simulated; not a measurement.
{"formula": "Nd2(C3H2O6)3·6H2O", "space_group": "R32", "property": "Pockels effect", "method": {"name": "r²SCAN perturbation theory for χ⁽²⁾, the Raman tensors and the Born charges, and r²SCAN+rVV10 finite displacements for the vibrations at Γ, in a clamped cell at 0 K and at low optical frequency", "program": "Our DFT code, with our own scripts for combining those by Veithen, Gonze and Ghosez's formula", "known_error": "In our tests on ten bulk crystals with gaps over 1.5 eV in r²SCAN, a main entry was typically 16% from the measured one and 0.6 to 1.3 times it, but three or four times off against films of AlN and GaN, and other entries were rougher."}, "notes": ["r is in Voigt's notation, with x along a and z along c. Symmetry gives the entries that aren't listed, and all change sign in the inverted crystal.", "Each largest value is over all polarisations of the light and directions of the field. The field's sense, which isn't given, is the one that makes r positive, and its parts' signs follow that.", "A field E changes the refractive index n by −n³rE/2.", "The groups that contain hydrogen are held in one orientation here. In a real crystal such groups often turn or are disordered, which can average their share of the effect away.", "The tests that give the known error had no compound of Nd.", "The remaining notes are on the crystal's structure and ground state.", "Nd is calculated as trivalent, with its 4f electrons held in the core, so their moment and levels are left out. Its PAW file is pslibrary's, regenerated with an added f projector that was set by agreement with VASP.", "The gap in r²SCAN+rVV10 is usually too narrow, but the 4f levels that are left out, above all Pr's and Tb's, can really lie inside a wide gap, and make the real one narrower still."], "caution": "Some of these results are doubtful; see the notes after them.", "structure": {"cell": {"a": 9.672, "c": 20.684}, "sites": [["Nd", "6c", 0, 0, 0.2307], ["H", "18f", 0.0261, 0.8333, 0.6457], ["H", "18f", 0.089, 0.8424, 0.873], ["H", "18f", 0.0706, 0.5682, 0.7875], ["C", "9d", 0.4637, 0, 0], ["C", "18f", 0.0215, 0.3095, 0.3929], ["O", "18f", 0.0112, 0.8289, 0.1477], ["O", "18f", 0.0362, 0.2727, 0.7608], ["O", "18f", 0.0578, 0.4912, 0.2661], ["O", "18f", 0.0561, 0.8566, 0.3191]], "relaxed_in": "r²SCAN+rVV10", "starting_structure": "a measured one from the Crystallography Open Database"}, "values": {"largest_r_pm_per_V": 1.24, "largest_n3r_pm_per_V": 4.6, "largest_n3r_over_the_permittivity_along_the_field_pm_per_V": 0.91, "of_the_largest_r": {"light_polarised": "at θ = 75° from z and φ = 30° from x", "field": "along b", "electrons_part_pm_per_V": 0.68, "ions_part_pm_per_V": 0.56, "clamped_permittivity_along_the_field": 5.04, "vibrations_that_give_most": [{"frequency_cm-1": 206, "part_pm_per_V": 0.46, "kinetic_energy": "73% on O, 12% on C and 11% on Nd"}, {"frequency_cm-1": 94, "part_pm_per_V": 0.43, "kinetic_energy": "82% on O"}, {"frequency_cm-1": 125, "part_pm_per_V": -0.28, "kinetic_energy": "48% on O and 46% on Nd"}]}, "r_pm_per_V": {"r11": -1.15, "r41": -0.33}, "electrons_parts_pm_per_V": {"r11": -0.72, "r41": 0.0}, "ions_parts_pm_per_V": {"r11": -0.43, "r41": -0.33}, "refractive_indices_for_light_polarised": {"across c": 1.55, "along c": 1.518}}, "ground_state": {"method": "r²SCAN+rVV10", "program": "our DFT code", "energy_above_hull_meV_per_atom": 69, "magnetic_order_without_4f_moments": "none"}, "notes_on_the_results": {"notes": ["The electrons' response keeps r²SCAN's own gap, which is about 4.6 eV on its k-mesh, though a mesh can miss the band edges. The cell is clamped, as above its acoustic resonances, so the part that a piezoelectric strain adds is left out.", "An assumed error of 0.06 eV/Å² in the force constants could change the largest r by about 0.21 pm/V.", "The product n³r is largest for about the same light and field as r.", "The ratio of n³r to the clamped permittivity along the field is largest for about the same light and field as r.", "A proton lies in a short hydrogen bond, which harmonic vibrations describe poorly, so the ions' part is rough."]}, "run_times": {"this_property": ["Our DFT code, r²SCAN DFPT Raman tensors and χ⁽²⁾ with their ground state (53 atoms, 2×2×2 k-mesh, 4×4×4 k-mesh for the field's response in a reduced basis): 36 min on 16 vCPUs (Intel Xeon).", "Our DFT code, r²SCAN+rVV10 finite-difference Γ-point phonons with their ground state (53 atoms, 3×3×3 k-mesh): 73 min on 16 vCPUs (Intel Xeon).", "Our DFT code, r²SCAN DFPT permittivity and Born charges with their ground state (53 atoms, 3×3×3 k-mesh): 3.5 min on 16 vCPUs (AMD EPYC).", "Together these used 30 vCPU-hours."]}}